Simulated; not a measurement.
{"formula": "BiSbO4", "space_group": "C2/c", "property": "phonon spectrum", "method": {"name": "harmonic phonons by finite displacements in r²SCAN", "program": "The DFT code for the forces and phonopy 4.13 for the interpolation, with our own scripts for the force constants and sums", "known_error": "In our tests of r²SCAN on insulators without moments, the highest optical frequency at Γ, without any longitudinal shift, was typically 1.3% from the measured one (91 crystals) and the entropy at 298 K 1.2% (62), with nine in ten within about 6 and 4%, but one soft polar mode was 30% too low."}, "notes": ["The force constants are from frozen waves at 6 distinct wavevectors, on a superlattice that is at least 10 Å across.", "The LO–TO splitting is from Born charges and ε∞ found by perturbation theory with r²SCAN.", "The optical frequencies at Γ are without the shift of the longitudinal modes.", "The sums over the modes are given whether or not the crystal survives to each temperature, and leave out anharmonicity and thermal expansion.", "An instability between the calculated wavevectors could be missed, as could a weak one to a uniform strain.", "The Debye temperature is that of a Debye spectrum with the same mean frequency, and can lie far from the usual one, which rests on the sound waves.", "The dispersion's lines are in the reciprocal axes of the conventional cell, and run from Γ up to the wave that doubles the primitive cell. A point with * is interpolated, which is least sure for the lowest branches, and can make a real mode imaginary. At ζ = 0 the longitudinal modes have their shift for that direction.", "Wavevectors q are in the reciprocal axes of the conventional cell. After ≡ comes the shortest equivalent one.", "The vibrations are calculated without spin–orbit coupling, which can shift them with such heavy atoms.", "The remaining notes are on the crystal's structure and ground state.", "A crystal with this formula and space group has been made, but this one began from another, predicted structure, and needn't have the same arrangement of atoms.", "With spin–orbit coupling a gap in r²SCAN is usually too narrow, so it needn't be nearer the real one than the gap without."], "structure": {"cell": {"a": 7.124, "b": 11.054, "c": 5.034, "beta": 125.39}, "sites": [["Bi", "4e", 0, 0.1526, 0.25], ["Sb", "4e", 0, 0.5849, 0.25], ["O", "8f", 0.152, 0.2899, 0.6612], ["O", "8f", 0.2064, 0.462, 0.2172]], "relaxed_in": "r²SCAN", "starting_structure": "a calculated one from the Alexandria database"}, "values": {"has_imaginary_modes": false, "highest_frequency_cm-1": 702, "optical_frequencies_at_gamma_cm-1": [77, 80, 104, 109, 118, 148, 170, 214, 219, 252, 254, 257, 266, 286, 318, 324, 344, 356, 358, 378, 388, 414, 475, 506, 513, 518, 572, 572, 594, 611, 658, 665, 678], "highest_longitudinal_frequency_at_gamma_cm-1": 702, "frequencies_at_zone_boundary_cm-1": {"q = (1, 0, 0) ≡ (0, 1, 0)": [38, 68, 73, 89, 94, 109, 114, 139, 141, 151, 210, 217, 222, 244, 255, 300, 302, 310, 310, 340, 341, 364, 409, 421, 435, 488, 508, 509, 517, 573, 614, 621, 627, 650, 678, 692], "q = (1/2, 1/2, 1/2)": [47, 73, 80, 91, 104, 116, 121, 126, 162, 163, 224, 232, 235, 253, 267, 275, 289, 293, 366, 369, 377, 386, 396, 435, 443, 446, 494, 506, 566, 573, 582, 589, 624, 667, 670, 698], "q = (1/2, 1/2, 0)": [55, 59, 76, 81, 88, 112, 129, 146, 153, 157, 213, 223, 237, 259, 271, 274, 300, 300, 330, 358, 365, 375, 405, 424, 427, 448, 451, 531, 567, 575, 586, 610, 655, 655, 674, 682], "q = (1, 0, 1/2)": [57, 57, 68, 68, 103, 103, 115, 115, 175, 175, 227, 227, 236, 236, 266, 266, 275, 275, 328, 328, 396, 396, 433, 433, 450, 450, 492, 492, 576, 576, 600, 600, 643, 643, 669, 669], "q = (0, 0, 1/2)": [61, 61, 73, 73, 107, 107, 121, 121, 167, 167, 226, 226, 252, 252, 273, 273, 297, 297, 338, 338, 364, 364, 435, 435, 447, 447, 495, 495, 555, 555, 609, 609, 650, 650, 671, 671]}, "dispersion_cm-1": {"(ζ, 0, 0)": {"ζ = 0": [0, 0, 0, 77, 104, 109, 118, 136, 170, 175, 214, 222, 251, 254, 257, 266, 292, 318, 344, 356, 358, 378, 380, 388, 445, 475, 506, 513, 572, 572, 594, 611, 640, 658, 665, 678], "ζ = 1/2*": [42, 66, 76, 84, 94, 111, 132, 140, 157, 158, 210, 225, 234, 260, 268, 272, 297, 308, 327, 358, 365, 380, 407, 421, 436, 438, 453, 531, 567, 576, 586, 631, 632, 656, 673, 685], "ζ = 1": [38, 68, 73, 89, 94, 109, 114, 139, 141, 151, 210, 217, 222, 244, 255, 300, 302, 310, 310, 340, 341, 364, 409, 421, 435, 488, 508, 509, 517, 573, 614, 621, 627, 650, 678, 692]}, "(0, ζ, 0)": {"ζ = 0": [0, 0, 0, 77, 80, 104, 109, 148, 152, 170, 214, 219, 251, 254, 264, 266, 286, 318, 324, 344, 356, 362, 378, 414, 475, 504, 513, 515, 518, 572, 572, 594, 654, 658, 678, 692], "ζ = 1/2*": [32, 46, 66, 71, 86, 102, 112, 144, 149, 160, 215, 218, 232, 249, 261, 281, 295, 310, 332, 333, 350, 363, 392, 418, 455, 495, 511, 513, 516, 571, 589, 610, 646, 654, 676, 693], "ζ = 1": [38, 68, 73, 89, 94, 109, 114, 139, 141, 151, 210, 217, 222, 244, 255, 300, 302, 310, 310, 340, 341, 364, 409, 421, 435, 488, 508, 509, 517, 573, 614, 621, 627, 650, 678, 692]}, "(0, 0, ζ)": {"ζ = 0": [0, 0, 0, 77, 104, 109, 118, 128, 149, 170, 214, 230, 251, 254, 257, 266, 318, 324, 344, 352, 356, 358, 378, 388, 418, 475, 506, 513, 539, 572, 594, 611, 658, 665, 678, 685], "ζ = 1/4*": [44, 45, 74, 87, 101, 111, 119, 125, 161, 166, 208, 228, 237, 266, 266, 289, 295, 309, 332, 336, 357, 375, 400, 416, 438, 466, 487, 515, 528, 587, 587, 607, 647, 665, 678, 685], "ζ = 1/2": [61, 61, 73, 73, 107, 107, 121, 121, 167, 167, 226, 226, 252, 252, 273, 273, 297, 297, 338, 338, 364, 364, 435, 435, 447, 447, 495, 495, 555, 555, 609, 609, 650, 650, 671, 671]}}, "density_of_states": {"bin_width_cm-1": 40, "percent_of_modes": [1, 8, 9, 6, 3, 8, 8, 6, 6, 6, 6, 5, 4, 3, 6, 4, 7, 3]}, "mean_frequency_cm-1": 340, "mean_frequency_by_element_cm-1": {"Bi": 100, "Sb": 231, "O": 428}, "debye_temperature_of_the_mean_frequency_K": 653, "widest_gap_cm-1": 20, "branch_groups": [{"branches": 10, "range_cm-1": [0, 185], "kinetic_energy_percent": {"Bi": 57, "Sb": 30, "O": 13}}, {"branches": 26, "range_cm-1": [205, 702], "kinetic_energy_percent": {"O": 87, "Sb": 12}}], "zero_point_energy_meV_per_atom": 63.3, "vibrational_free_energy_meV_per_atom": {"50 K": 63, "100 K": 61, "200 K": 50, "298 K": 32, "600 K": -61, "1000 K": -240}, "vibrational_entropy_J_per_K_mol_atoms": {"50 K": 2.1, "100 K": 6.2, "200 K": 14.4, "298 K": 21.4, "600 K": 36.5, "1000 K": 48.7}, "isochoric_heat_capacity_J_per_K_mol_atoms": {"50 K": 3.8, "100 K": 8.4, "200 K": 15.5, "298 K": 19.4, "600 K": 23.2, "1000 K": 24.3}, "isochoric_specific_heat_at_298_K_J_per_g_K": 0.295, "mean_on_site_force_constant_N_per_m": {"Bi": 170, "Sb": 531, "O": 197}, "rms_displacement_along_one_axis_at_298_K_Å": {"Bi": 0.082, "Sb": 0.06, "O": 0.081}, "rms_displacement_along_one_axis_at_0_K_Å": {"Bi": 0.032, "Sb": 0.029, "O": 0.055}, "rms_displacement_by_axis_at_298_K_Å": {"Bi": {"a": 0.079, "b": 0.079, "c": 0.077}, "Sb": {"a": 0.059, "b": 0.062, "c": 0.051}, "O": {"a": 0.08, "b": 0.082, "c": 0.078}}}, "measured": ["Measured: highest zone-centre phonon 783 cm⁻¹ (powder, Raman)."], "ground_state": {"method": "r²SCAN", "program": "dft", "energy_above_hull_meV_per_atom": 61, "magnetic_order": "none"}, "notes_on_the_results": {"notes": ["The zone's boundary is listed only where a wave doubles the cell. The softest mode there has 95% of its kinetic energy on Bi. Bi moves furthest.", "The remaining notes are on the crystal's structure and ground state.", "The crystal lies 61 meV per atom above another structure of this formula, a measured one (COD 1558107) in space group C2/c too but with its atoms arranged differently.", "Without spin–orbit coupling, a wide gap in r²SCAN of an oxide of Bi is typically within about 10% of the measured edge of absorption."]}, "run_times": {"this_property": ["r²SCAN single point, 21 runs (12 atoms, 96 k-points): 21 to 51 s each on 4 vCPUs (Intel Xeon), summing to 13 min.", "r²SCAN single point, 64 runs (24 atoms, 48 k-points): 6 to 27 s each on 16 vCPUs, summing to 19 min.", "r²SCAN DFPT permittivity and Born charges with their ground state (12 atoms, 90 k-points, further k-points of its own for the field's response): 19 s on 16 vCPUs (Intel Xeon).", "phonopy, phonon spectrum and thermal properties from given force constants (12 atoms): 6 s on 4 vCPUs (AMD EPYC).", "phonopy, phonon density of states from given force constants (12 atoms): 3 s on 4 vCPUs (AMD EPYC).", "phonopy, phonon dispersion from given force constants (12 atoms): 2 s on 4 vCPUs (AMD EPYC).", "Together these used 6.2 vCPU-hours."]}}